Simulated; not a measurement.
{"property": "XPS core-level shifts at a defect", "host": "4H-SiC", "formula": "SiC", "space_group": "P6_3mc", "defect": "P on a site of C next to Ti on a site of Si", "symbol": "P_C–Ti_Si(+1)", "charge": 1, "series": ["Core-level shifts of P in 4H-SiC", "Core-level shifts of Ti in 4H-SiC", "Core-level shifts of the host's atoms around a guest on a site of C next to Ti on a site of Si in 4H-SiC"], "method": "Every value is calculated by DFT, and not measured, in the plane-wave PAW program VASP 6.6.1. The cell has 160 sites, on a lattice from r²SCAN in our DFT code, with one mean-value k-point, a cutoff of 410 eV and the PAW files C, P_GW, Si_GW and Ti_sv. The start is the lowest state of this charge in an earlier search of many sites, shapes and spins, in r²SCAN and HSE06. Its relaxation is in the meta-GGA r²SCAN, as a closed shell. That state's bonds, charges and core levels are used to choose at most three atoms, within 5.5 Å of the defect. On that structure, r²SCAN, the screened hybrid HSE06 and the GGA PBEsol give each one's binding energy as the difference of two total energies (ΔSCF), without and with a whole core hole. Its electron leaves the cell, the valence electrons relax, and the atoms and the other core electrons are held. The hole has no spin, and there is no spin–orbit coupling. Such an energy holds a constant of the PAW file, so only its shift is given, from a reference in the same supercell. Our own code aligns each cell with the perfect one by its far atoms' core levels, and takes out the potential of a charged defect's images, as Kumagai and Oba's point charges (Phys. Rev. B 89, 195205) in the crystal's calculated static permittivity. Bader charges are from critic2, with the smooth valence density summed in the whole density's basins, so they can differ from all-electron ones. The warm-ups start from neutral atoms' density, which in a charged cell draws a harmless warning from VASP's mixer (BRMIX).", "definitions": "A positive shift is to a higher binding energy. It's that between two peaks of one sample, with one Fermi level, in the limit of few defects. A defect that moves the Fermi level also moves all the peaks together, which isn't counted. A charged defect's own potential is counted, with no screening by free carriers or by a nearby defect of the other sign. The initial-state part is from the Kohn–Sham core level in the ground state, and the screening part is the rest, which is negative where the electrons screen the hole better than at the reference. The final state is the one that an SCF with a closed shell reached, and there are no satellites, widths or intensities. Few atoms lie beside a dilute defect, so a shift doesn't show that its peak could be seen. A small v is a vacancy.", "lab_check": "This method missed its lab check, whose mark was a mean miss of 25%. On 36 shifts of a host's atom with one or two known bonds changed, r²SCAN's mean miss was 0.63 eV, or 56% of the measured shifts' mean size (59% in HSE06 and 52% in PBEsol). Of the 34 that were measured at 0.3 eV or more, it gave 33 the right sign and 1 almost no shift, but it gave the smaller shift of Si–H in silicon the wrong sign. All are lines of O, C, Si, Ge or As, so no metal's line was checked, and none was measured at a lone defect in a bulk crystal. They are of the same bond at a surface, at an interface or in a film, where its strain, screening and charge differ. Our shift was too large in 13 of the 14 where our defect was charged (mostly O–H), and too small in 15 of the 22 where it was neutral. On 6 shifts between two forms of a guest, mostly in heavily doped or implanted samples, r²SCAN's mean miss was 2.55 eV (89%), with every sign right. Most of that miss is from two shifts in SiO₂ between forms of opposite charge, which it made about 2.5 times too large.", "known_error": "In our tests in r²SCAN, a cell about twice as large moved 35 shifts at 16 charged defects by a mean 0.02 eV (1.5% of their mean size) and at most 0.08, and 12 shifts at 6 neutral ones by a mean 0.04 eV (6%) and at most 0.15, at a deep defect in silicon. A cutoff of 600 eV with harder PAW files for the light elements moved 20 shifts by a mean 0.01 eV (0.7%). Like atoms' core levels in the perfect cells differ by up to 0.04 eV, and mostly by under 0.01, so a shift of under 0.1 eV means little. Searching 61 defects again, with three times the random moves, found a lower state at 7 of their 183 stable charges (4%).", "notes": ["In our tests on a few gas molecules, the frozen core of this PAW file for P made P 2p shifts about 8% larger than all-electron ΔSCF's in PySCF."], "lines": [{"line": "P 2p", "atom": "P1", "which": "the defect's own P", "neighbours_in_r²SCAN": "3 Si at 2.16 Å and 1 Ti at 2.39 Å", "Bader_charge_in_r²SCAN_e": -1.81, "against": "the line of P_Si(+1) in the same crystal", "shift_eV": {"r²SCAN": -3.46, "HSE06": -3.49, "PBEsol": -3.21}, "agreement_between_methods": "The three methods agree on the sign. They span 0.28 eV, or 8% of their mean size.", "parts_in_r²SCAN_eV": {"initial_state": -3.27, "screening": -0.19}, "alignment_and_images_included_in_r²SCAN_eV": 0.06, "reference_sites_in_r²SCAN": [{"neighbours": "4 C at 1.82 Å", "Bader_charge_e": 2.33}]}, {"line": "Ti 2p", "atom": "Ti2", "which": "the defect's own Ti", "neighbours_in_r²SCAN": "4 C at 1.98 to 2.31 Å, 1 P at 2.39 Å and 3 Si at 2.64 Å", "Bader_charge_in_r²SCAN_e": 1.69, "against": "the line of Ti_Si(0) in the same crystal", "shift_eV": {"r²SCAN": 0.04, "HSE06": 0.05, "PBEsol": 0.03}, "agreement_between_methods": "The three methods agree that it's within 0.1 eV of zero. They span 0.02 eV.", "parts_in_r²SCAN_eV": {"initial_state": 0.1, "screening": -0.06}, "alignment_and_images_included_in_r²SCAN_eV": 0.38, "reference_sites_in_r²SCAN": [{"neighbours": "4 C at 2.00 to 2.02 Å", "Bader_charge_e": 1.77}]}, {"line": "C 1s", "atom": "C4", "which": "the C whose bonds the defect changes most, or one of several such, which is on or near a site of its own, 2.0 Å from the nearest part of the defect", "neighbours_in_r²SCAN": "3 Si at 1.85 to 1.88 Å and 1 Ti at 1.98 Å", "Bader_charge_in_r²SCAN_e": -2.47, "against": "the line of C on the same kind of site in the perfect crystal", "shift_eV": {"r²SCAN": -0.17, "HSE06": -0.16, "PBEsol": -0.14}, "shift_from_the_mean_line_of_all_its_sites_eV": {"r²SCAN": -0.19, "HSE06": -0.18, "PBEsol": -0.16}, "agreement_between_methods": "The three methods agree on the sign. They span 0.03 eV, or 19% of their mean size.", "parts_in_r²SCAN_eV": {"initial_state": 0.05, "screening": -0.22}, "alignment_and_images_included_in_r²SCAN_eV": 0.39, "reference_sites_in_r²SCAN": [{"is_this_atom's": true, "share": 0.5, "neighbours": "4 Si at 1.88 to 1.90 Å", "Bader_charge_e": -2.73, "shift_from_the_mean_eV": -0.03}, {"share": 0.5, "neighbours": "4 Si at 1.89 Å", "Bader_charge_e": -2.73, "shift_from_the_mean_eV": 0.03}]}], "structure_in_r²SCAN": {"shape": "One P lies on a 4-fold site of C, with 3 Si at 2.16 Å and 1 Ti at 2.39 Å. One Ti lies 0.72 Å from a 4-fold site of Si, with 4 C at 1.98 to 2.31 Å, 1 P at 2.39 Å and 3 Si at 2.64 Å. Those two atoms are 2.39 Å apart. The site of C that holds P is of kind 2 of 2, which has 4 Si at 1.89 Å in the perfect crystal. The site of Si that holds Ti is of kind 1 of 2, which has 4 C at 1.88 to 1.89 Å in the perfect crystal.", "largest_force_eV_per_Å": 0.03, "triplet_above_the_closed_shell_at_this_structure_and_k_point_eV": 2.45, "nearest_and_most_shifted_atoms": {"columns": "atom, x, y and z (Å from the defect's middle), Bader charge (e), and initial-state shift (eV; C 1s, P 2p, Si 2p and Ti 2p) from its own site in the perfect crystal, or for one of the defect's own atoms from its reference", "rows": ["P1 0.000 0.001 1.196 -1.81 -3.27", "Ti2 0.000 -0.001 -1.195 +1.69 +0.10", "C3 -0.003 -1.977 -1.154 -2.48 +0.04", "C4 -1.713 0.985 -1.156 -2.47 +0.05", "C5 1.718 0.991 -1.154 -2.48 +0.02", "Si6 0.002 1.969 2.086 +2.65 +0.33", "Si7 1.706 -0.979 2.087 +2.65 +0.33", "Si8 -1.708 -0.985 2.084 +2.65 +0.34", "C9 0.000 0.001 -3.503 -2.64 +1.37", "Si10 -0.001 -1.897 -3.030 +2.70 +0.49", "Si11 -1.645 0.946 -3.031 +2.71 +0.49", "Si12 1.646 0.951 -3.028 +2.70 +0.49", "C13 1.563 -2.707 1.413 -2.73 +0.35", "C14 -1.566 2.708 1.412 -2.73 +0.35", "C15 1.570 2.714 1.414 -2.73 +0.37", "C16 -1.567 -2.715 1.410 -2.73 +0.37", "C17 -1.559 -0.899 3.950 -2.72 +0.43", "C18 1.558 -0.896 3.953 -2.72 +0.42", "Si19 0.000 0.000 4.540 +2.73 +0.46", "Si20 0.001 0.003 -5.481 +2.71 +0.68"]}, "references": {"P_Si(+1)": "One P lies on a 4-fold site of Si, with 4 C at 1.82 Å. The site of Si that holds P is of kind 1 of 2, which has 4 C at 1.88 to 1.89 Å in the perfect crystal.", "Ti_Si(0)": "One Ti lies on a 4-fold site of Si, with 4 C at 2.00 to 2.02 Å. The site of Si that holds Ti is of kind 1 of 2, which has 4 C at 1.88 to 1.89 Å in the perfect crystal."}, "primitive_cell_Å": ["3.0779 0.0000 0.0000", "-1.5390 2.6655 0.0000", "0.0000 0.0000 10.0772"], "supercell_matrix": [[0, 4, 0], [2, -1, -1], [-5, -2, 0]], "nearest_image_Å": 12.3}, "run_times": ["r²SCAN relaxation in VASP, with core levels and a triplet's single point, 3 runs (160 atoms): 224 to 442 s each on 16 vCPUs (AMD EPYC, Intel Xeon).", "r²SCAN relaxation of the perfect cell in VASP, with core levels and Bader charges (160 atoms): 369 s on 16 vCPUs (AMD EPYC).", "r²SCAN single point in VASP, and its Bader charges in critic2, 4 runs (160 atoms): 180 to 319 s each on 16 vCPUs (AMD EPYC).", "r²SCAN single points without a core hole and with each, in VASP, from a semilocal warm-up, 4 runs (160 atoms): 296 to 833 s each on 16 vCPUs (AMD EPYC, Intel Xeon).", "HSE06 single point without a core hole, in VASP, from a semilocal warm-up, 4 runs (160 atoms): 457 to 651 s each on 16 vCPUs (AMD EPYC, Intel Xeon).", "HSE06 single point with a core hole, in VASP, from a semilocal warm-up, 7 runs (160 atoms): 473 to 1,147 s each on 16 vCPUs (AMD EPYC, Intel Xeon).", "PBEsol single points without a core hole and with each, in VASP, from a semilocal warm-up, 4 runs (160 atoms): 174 to 361 s each on 16 vCPUs (AMD EPYC, Intel Xeon).", "PBEsol single point without a core hole, in VASP, from a semilocal warm-up (160 atoms): 72 s on 16 vCPUs (AMD EPYC)."]}